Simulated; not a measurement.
{"formula": "NiMnSe4", "space_group": "P2/m", "property": "one free layer's structure and bands, and the energy to peel it off the crystal", "method": {"name": "r²SCAN+rVV10", "program": "dft", "known_error": "Layers with moments or a Hubbard U are all but untested against measurement, and in our tests of r²SCAN+rVV10 on others its exfoliation energies lay within the wide scatter of measurements for three crystals and 35% under the one measurement for a fourth, and of gapless layers only graphene has been compared, whose work function it put 0.3 eV too low."}, "notes": ["The layer's values leave out spin–orbit coupling.", "The free layer keeps the order of spins that it has within the crystal, and no other was tried.", "r²SCAN can give a metal moments that the real one lacks, so the layer's may be false, and so may the bands that it has with them.", "The shortest contact between the crystal's layers is Se–Se.", "The layer was relaxed with about 14 Å of vacuum between its images, keeping its symmetry, and wasn't tested for distortions or unstable vibrations. Its cell is converged to about 0.3% by its stress, with any steps made between relaxations in fixed cells.", "The space group and the ground state are the bulk crystal's, as are the sizes of the errors in the later notes, though their warnings about the method hold for the layer too.", "The remaining notes are on the crystal's structure and ground state.", "Without a U, r²SCAN+rVV10 can turn an insulating sulfide or selenide with moments into a metal, as r²SCAN did GaV₄S₈ in our tests, though most such metals had no gap in HSE06 either.", "r²SCAN+rVV10 can give a metal moments that are too large, or that the real one lacks, and can choose the wrong order."], "caution": "Some of these results are doubtful; see the notes after them.", "values": {"exfoliation_energy_meV_per_Å2": 21.4, "exfoliation_energy_meV_per_atom": 76, "exfoliation_energy_from_a_better_stacking_meV_per_Å2": 22.6, "layer_band_gap_eV": 0.0, "layer_states_at_fermi_level_per_eV_per_atom": 0.25, "layer_band_overlap_eV": 0.12, "layer_work_function_eV": 5.23, "layer_magnetic_order": "antiferromagnetic", "layer_thickness_between_outermost_nuclei_Å": 2.75, "layer_strain_when_freed_percent": -0.6, "layer_spacing_in_the_crystal_Å": 5.71, "shortest_contact_between_layers_Å": 3.57}, "structure": {"free_layer": {"layer_group_in_its_standard_setting": "p2/m11", "cell": {"a": 3.499, "b": 12.054, "gamma": 90.0}, "columns": ["element", "x", "y", "height_Å", "moment_within_its_sphere_μB"], "atoms": [["Ni", 0.0, 0.0, 0.0, 0.0], ["Ni", 0.0, 0.5, 0.0, 0.0], ["Mn", 0.5, 0.25, 0.0, -3.11], ["Mn", 0.5, 0.75, 0.0, 3.11], ["Se", 0.0, 0.1635, -1.374, 0.1], ["Se", 0.0, 0.6635, -1.374, -0.1], ["Se", 0.5, 0.4212, -1.317, 0.07], ["Se", 0.5, 0.9212, -1.317, -0.07], ["Se", 0.5, 0.0788, 1.317, 0.07], ["Se", 0.5, 0.5788, 1.317, -0.07], ["Se", 0.0, 0.3365, 1.374, 0.1], ["Se", 0.0, 0.8365, 1.374, -0.1]], "relaxed_in": "r²SCAN+rVV10"}, "bulk_crystal": {"cell": {"a": 6.062, "b": 3.52, "c": 6.061, "beta": 109.63}, "sites": [["Ni", "1a", 0, 0, 0], ["Mn", "1e", 0.5, 0.5, 0], ["Se", "2m", 0.2478, 0, 0.7624], ["Se", "2n", 0.2355, 0.5, 0.2291]], "relaxed_in": "r²SCAN+rVV10", "starting_structure": "a calculated one from the Alexandria database"}}, "ground_state": {"method": "r²SCAN+rVV10", "program": "dft", "energy_above_hull_meV_per_atom": 42, "magnetic_order": "antiferromagnetic"}, "notes_on_the_results": {"notes": ["By an estimate from runs of rigid layers, the crystal would gain 1.1 meV/Å² by sliding its layers to another stacking.", "The layer's bands overlap only slightly, and the method makes gaps too narrow, so the real layer may have one.", "The cell given is the layer's magnetic one, with 2 times the area of its chemical cell."]}, "run_times": {"this_property": ["r²SCAN+rVV10 single point, 11 runs (12 atoms, spin-polarised): from 23 s (80 k-points, cell with vacuum) to 3.2 min (960 k-points) on 16 vCPUs, summing to 15 min.", "r²SCAN+rVV10 relaxation in a fixed cell, 4 runs (12 atoms, 80 k-points, spin-polarised, cell with vacuum, 4 steps): 23 to 59 s each on 16 vCPUs, summing to 2.3 min.", "r²SCAN+rVV10 single point with band energies, 2 runs (12 atoms, 80 k-points, spin-polarised, cell with vacuum): 75 s (bands at 25 k-points) and 2.1 min (bands at 109 k-points) on 16 vCPUs (Intel Xeon).", "Together these used 5.6 vCPU-hours."]}}